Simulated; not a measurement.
{"formula": "Li4CrPaO6", "space_group": "C2", "property": "electric field gradients and quadrupole couplings", "method": {"name": "r²SCAN+U (U = 1 eV on Cr)", "program": "dft", "known_error": "In our tests on 74 crystals, none a known magnet or with a U, 83 quadrupole couplings lay typically 10% from the measured ones, but small ones can be far off, and in four salts with nearly degenerate d orbitals Fe's Mössbauer splittings were mostly 1.6 to 3 times too large."}, "notes": ["The gradients are for atoms at rest. Vzz is the tensor's principal value of largest size. A coupling is the size of eQVzz/h, for the isotope's tabulated quadrupole moment Q (Stone, IAEA, INDC(NDS)-0833, 2021). A site's number counts its element's sites in the structure's order.", "Spin–orbit coupling is left out, which can move the gradients at and beside Pa. In our tests it moved some heavy elements' by next to nothing, and Bi's in Bi₂Se₃ by over half.", "The gradients are those of the magnetic state, whose order, uneven filling of the orbitals or slight distortion can give a site a gradient or an asymmetry that the structure's symmetry forbids. Where it makes a site's atoms differ, the largest is given. An NQR line leaves out the hyperfine field of that order, which would split it.", "The remaining notes are on the crystal's structure and ground state.", "Few compounds of Pa have been made, so a missing competing phase is likelier than usual.", "In our tests on oxides, the gap in r²SCAN with a U missed measured ones by 0.5 eV on average, and was about as often too wide as too narrow.", "r²SCAN+U can choose the wrong magnetic order, or give one to a crystal that really has none."], "caution": "The crystal's structure or ground state is in some doubt; see the notes after the results.", "values": {"sites": {"Li1": {"Vzz_1e21_V_per_m2": 0.152, "asymmetry": 0.74, "Vzz_axis": "along b", "isotope": "7Li", "quadrupole_coupling_size_MHz": 0.147, "highest_NQR_line_MHz": 0.08}, "Li2": {"Vzz_1e21_V_per_m2": -0.23, "asymmetry": 0.18, "Vzz_axis": "towards a neighbouring O", "isotope": "7Li", "quadrupole_coupling_size_MHz": 0.225, "highest_NQR_line_MHz": 0.113}, "Li3": {"Vzz_1e21_V_per_m2": -0.128, "asymmetry": 0.44, "Vzz_axis": "at 36° to its shortest bond (to O)", "isotope": "7Li", "quadrupole_coupling_size_MHz": 0.124, "highest_NQR_line_MHz": 0.064}, "Li4": {"Vzz_1e21_V_per_m2": -0.052, "asymmetry": 0.44, "Vzz_axis": "at 16° to its shortest bond (to O)", "isotope": "7Li", "quadrupole_coupling_size_MHz": 0.05, "highest_NQR_line_MHz": 0.026}, "Cr": {"Vzz_1e21_V_per_m2": -0.89, "asymmetry": 0.13, "isotope": "53Cr", "quadrupole_coupling_size_MHz": 3.24, "highest_NQR_line_MHz": 1.62}, "Pa": {"Vzz_1e21_V_per_m2": null}, "O1": {"Vzz_1e21_V_per_m2": 3.95, "asymmetry": 0.42, "isotope": "17O", "quadrupole_coupling_size_MHz": 2.44, "highest_NQR_line_MHz": 0.709}, "O2": {"Vzz_1e21_V_per_m2": 4.07, "asymmetry": 0.27, "isotope": "17O", "quadrupole_coupling_size_MHz": 2.52, "highest_NQR_line_MHz": 0.745}, "O3": {"Vzz_1e21_V_per_m2": 3.46, "asymmetry": 0.36, "isotope": "17O", "quadrupole_coupling_size_MHz": 2.14, "highest_NQR_line_MHz": 0.626}}}, "structure": {"cell": {"a": 5.272, "b": 9.497, "c": 5.114, "beta": 106.07}, "sites": [["Li", "2a", 0, 0, 0], ["Li", "2a", 0, 0.2733, 0], ["Li", "2a", 0, 0.5843, 0], ["Li", "2b", 0, 0.4585, 0.5], ["Cr", "2b", 0, 0.1219, 0.5], ["Pa", "2b", 0, 0.7915, 0.5], ["O", "4c", 0.2179, 0.2748, 0.7284], ["O", "4c", 0.2194, 0.9688, 0.7324], ["O", "4c", 0.246, 0.1257, 0.2634]], "relaxed_in": "r²SCAN+U (U = 1 eV on Cr)", "starting_structure": "a calculated one from the Open Quantum Materials Database"}, "ground_state": {"method": "r²SCAN+U", "program": "dft", "energy_above_hull_meV_per_atom": 36, "magnetic_order": "antiferromagnetic", "kind_of_order_is_decided_in_this_method": false}, "notes_on_the_results": {"notes": ["In 10²¹ V/m², Vzz comes out as +42.6 (asymmetry 0.09) at Pa. That isn't given as a value, since the f shell may be partly filled, and this calculation can't be relied on for which of its orbitals are filled.", "The remaining notes are on the crystal's structure and ground state.", "The magnetic order is undecided, since the lowest states are too close to rank with confidence.", "The gap depends on the order: in r²SCAN+U and on the same k-points, another state, with a net moment of 3.0 μB per formula unit, has a gap that is 0.10 eV narrower."]}, "run_times": {"this_property": ["r²SCAN+U single point with electric field gradients (24 atoms, 144 k-points, spin-polarised): 2.0 min on 16 vCPUs (Intel Xeon)."]}}